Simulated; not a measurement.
{"formula": "C12H24MnN10O8", "space_group": "P-1", "property": "refractive index and optical absorption", "method": {"name": "r²SCAN+rVV10 by independent particles, moved to HSE06's gap, without excitons, local fields, phonons or spin–orbit coupling", "program": "dft", "known_error": "We have no test on magnets, and in our tests on 54 other crystals with direct gaps over 1.2 eV, it missed the refractive index measured below the gap by 3% on average."}, "notes": ["In a magnet one shift for all transitions is crude, and those within an ion's own shell, which colour many such crystals, are missing.", "The onsets share the error of HSE06's gap. In our tests on eight chalcogenides of divalent manganese, HSE06 missed the measured gap by 0.3 eV on average, and was about 1 eV too narrow in the one oxide.", "Coordinates of k are in the reciprocal axes of the conventional cell.", "The remaining notes are on the crystal's structure and ground state.", "Without a U, the gap in r²SCAN+rVV10 of a compound with moments on an open d shell can be several times too narrow.", "r²SCAN+rVV10 can choose the wrong magnetic order, or give one to a crystal that really has none."], "caution": "The crystal's structure or ground state is in some doubt; see the notes after the results.", "structure": {"cell": {"a": 7.922, "b": 8.59, "c": 8.565, "alpha": 83.45, "beta": 65.72, "gamma": 71.03}, "sites": [["Mn", "1a", 0, 0, 0], ["C", "2i", 0.0001, 0.1587, 0.3042], ["C", "2i", 0.0415, 0.7785, 0.537], ["C", "2i", 0.0946, 0.2923, 0.4786], ["C", "2i", 0.2109, 0.7896, 0.4004], ["C", "2i", 0.2756, 0.9198, 0.5936], ["C", "2i", 0.3296, 0.8603, 0.4305], ["O", "2i", 0.0919, 0.7443, 0.0487], ["O", "2i", 0.2991, 1.0017, 0.9381], ["O", "2i", 0.3503, 0.5101, 0.8028], ["O", "2i", 0.4153, 0.2464, 0.0001], ["N", "2i", 0.0892, 0.3377, 0.6252], ["N", "2i", 0.1115, 0.912, 0.7247], ["N", "2i", 0.2408, 0.3936, 0.5799], ["N", "2i", 0.2466, 0.3194, 0.3452], ["N", "2i", 0.3341, 0.3829, 0.4129], ["H", "2i", 0.0356, 0.6973, 0.1629], ["H", "2i", 0.1304, 0.1646, 0.1957], ["H", "2i", 0.18, 0.6568, 0.9615], ["H", "2i", 0.249, 0.7437, 0.2737], ["H", "2i", 0.3054, 0.4731, 0.7254], ["H", "2i", 0.3348, 0.0959, 0.9561], ["H", "2i", 0.3642, 0.975, 0.6233], ["H", "2i", 0.3477, 0.286, 0.1215], ["H", "2i", 0.3839, 0.9041, 0.9703], ["H", "2i", 0.4005, 0.3442, 0.9282], ["H", "2i", 0.463, 0.8698, 0.328], ["H", "2i", 0.4606, 0.5491, 0.7256]], "relaxed_in": "r²SCAN+rVV10", "starting_structure": "a measured one from the Crystallography Open Database"}, "values": {"refractive_index_at_long_wavelengths": 1.65, "electronic_permittivity": 2.74, "refractive_index_at_589_nm": 1.68, "refractive_index_at_589_nm_by_polarisation": {"at 44° from b": 1.47, "at 35° from c": 1.73, "at 27° from a": 1.83}, "birefringence_at_long_wavelengths": 0.329, "birefringence_at_589_nm": 0.361, "abbe_number": 33, "onset_of_direct_absorption_at_1_per_μm_eV": 5.07, "onset_above_band_gap_eV": 1.52, "onset_of_direct_absorption_at_10_per_μm_eV": 5.13, "direct_absorption_at_589_nm_per_μm": 0, "efficiency_of_an_ideal_solar_cell_0.5_μm_thick_by_direct_absorption_percent": 0.1}, "ground_state": {"method": "r²SCAN+rVV10", "program": "dft", "energy_above_hull_meV_per_atom": 184, "magnetic_order": "ferromagnetic", "kind_of_order_is_decided_in_this_method": false}, "notes_on_the_results": {"notes": ["Every transition is moved up by 1.74 eV, which makes the least direct gap 3.59 eV, as in HSE06. The band gap in HSE06 is 3.54 eV, and without a phonon or the flip of a spin nothing is absorbed between the two.", "The transition across r²SCAN+rVV10's least direct gap, at a point near k = (0.37, 0.12, 0.5), is forbidden or nearly so: its Kane energy 2|p|²/m is under 0.01 eV. The first transition at that point whose mean Kane energy is 1 eV or more lies 1.59 eV higher.", "Direct absorption that is under 1 per μm, but can still matter in a thick piece, begins at the least direct gap of 3.59 eV.", "Some polarisation reaches 1 per μm at 5.05 eV, and at 5.61 eV all of them do, a spread of 0.55 eV. The first polarisation lies at 32° from a and the last at 51° from b, 83° apart.", "Up to 11 eV, the mean ε₂, smoothed by 0.1 eV, has 6 peaks, of which the lowest in energy and the most prominent are 1.8 at 5.4 eV, 1.8 at 6.2 eV, 2.4 at 7.1 eV and 1.3 at 9.1 eV.", "The remaining notes are on the crystal's structure and ground state.", "Its volume ends 6% smaller than in the measured structure from which it began. The calculation leaves out thermal and zero-point expansion.", "The magnetic order is undecided, since the lowest states are too close to rank with confidence. The spins lie 7.9 Å or more apart and hardly couple, so they would be paramagnetic at all but the lowest temperatures."]}, "run_times": {"this_property": ["HSE06 single point with band energies (55 atoms, 3×3×3 k-mesh, bands at 9 k-points, spin-polarised): 2.0 min on 32 vCPUs (Intel Xeon).", "r²SCAN+rVV10 single point with independent-particle optics (55 atoms, 80 k-points, 40-point k-mesh for the optics, 227 bands, k·p interpolation between the k-points, spin-polarised): 3.0 min on 16 vCPUs (Intel Xeon).", "r²SCAN+rVV10 single point with independent-particle optics (55 atoms, 80 k-points, 1 k-point for the optics, 75 empty bands, spin-polarised): 2.6 min on 16 vCPUs (Intel Xeon).", "Together these used 2.6 vCPU-hours."]}}